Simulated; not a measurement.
{"formula": "ZrCrB", "space_group": "P4/nmm", "property": "orbital make-up of the electronic states", "method": {"name": "r²SCAN, with Löwdin's projections of the states", "program": "our DFT code", "known_error": "In our tests on 61 crystals, our DFT code and VASP agreed within 0.05 eV on a centre and 1 point on a share nine times in ten, but another choice of orbitals often changes a share by 10 to 60% of itself, and typically moves a centre by 0.1 eV, or by 0.3 for an early metal's d and 0.7 for a metal's p."}, "notes": ["Our DFT code projects the states on free atoms' orbitals, made orthogonal by Löwdin's method, and our own script averages over energy, so counts and shares are approximate.", "A shell's centre is the mean energy of the middle 80% of its filled states, over all its element's atoms, and its marks are the means around their 10% and 90% points. Its count includes its share of the bonds, so a formally empty shell has one too.", "Energies are from the Fermi level, and states are counted down to −17 eV. A shell may have gaps between its marks, so its centre is a mean and needn't be a level. Weight in a distant band can pull a mark far out, and the centre too.", "Densities of states are of both spins, and are converged to about 5%, except beside narrow peaks and in dips. Those at the Fermi level are averaged over about 0.1 eV, so beside a steep edge they take in its tail.", "The rest of the states lies in shells that aren't named, such as most elements' outer s, or in no orbital, as between the atoms. Most metals' empty p shells aren't projected on, so their neighbours' counts and shares take in part of that weight.", "The remaining notes are on the crystal's structure and ground state.", "r²SCAN puts the magnetic metals Cr, Fe and Co too low in energy beside many of their compounds, so one that has been made can seem unstable, most of all where that element is among its competing phases."], "caution": "The crystal's structure or ground state is in some doubt; see the notes after the results.", "structure": {"origin_choice": 2, "cell": {"a": 3.372, "c": 6.779}, "sites": [["Zr", "2c", 0.25, 0.25, 0.3521], ["Cr", "2a", 0.75, 0.25, 0], ["B", "2c", 0.25, 0.25, 0.7784]], "relaxed_in": "r²SCAN", "starting_structure": "a calculated one from the Alexandria database"}, "values": {"filled_shells": {"Zr 4d": {"electrons_per_atom": 3.0, "centre_eV": -1.81, "lower_mark_eV": -5.5, "upper_mark_eV": -0.2}, "Cr 3d": {"electrons_per_atom": 5.1, "centre_eV": -2.22, "lower_mark_eV": -4.8, "upper_mark_eV": -0.7}, "B 2p": {"electrons_per_atom": 2.6, "centre_eV": -2.61, "lower_mark_eV": -4.4, "upper_mark_eV": -0.8}}, "states_at_the_fermi_level_per_eV_per_atom": 0.58, "mean_states_per_eV_per_atom_in_ranges_from_the_fermi_level": {"−1.5 to 0 eV": 0.83, "−0.3 to 0 eV": 0.89, "0 to 0.3 eV": 0.35, "0 to 1.5 eV": 0.71}, "shares_at_the_fermi_level_percent": {"Zr 4d": 45, "Cr 3d": 33, "B 2p": 16, "the rest": 6}, "states_at_the_fermi_level_per_eV_per_atom_of_its_element": {"Zr 4d": 0.78, "Cr 3d": 0.57, "B 2p": 0.28}}, "ground_state": {"method": "r²SCAN", "program": "our DFT code", "energy_above_hull_meV_per_atom": 136, "magnetic_order": "antiferromagnetic", "kind_of_order_is_decided_in_this_method": false}, "notes_on_the_results": {"notes": ["Within 1.5 eV of the Fermi level the density of states, per eV and atom and averaged over about 0.1 eV, is highest (1.27) at +1.40 eV. Within 1.5 eV of the Fermi level it is lowest (0.25) at +0.35 eV.", "The remaining notes are on the crystal's structure and ground state.", "The magnetic order is undecided, since the lowest states are too close to rank with confidence. DFT often gives a metal weak moments that the real one lacks, so this one's may not be real."]}, "run_times": {"this_property": ["Our DFT code, r²SCAN single point with density of states (6 atoms, 726 k-points, 3,610-point k-mesh for the density of states, spin-polarised): 32 s on 16 vCPUs (AMD EPYC)."]}}